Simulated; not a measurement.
{"series": "The hops that limit the travel of guests between the sites in 3C-SiC, at the charge +3", "what_changes": "the guest", "about": "These values are gathered from the members' own records, and the series may have further members that aren't given here. A pair of members is compared in the methods that have both. The methods disagree on it if two put it in opposite orders, each by more than any stated margin, and it's otherwise too close to tell if one is within that margin. Signs are counted likewise. A percentage is null where the mean size is within the margin. Agreement between methods doesn't show that they're right.", "quantities": [{"quantity": "the migration volume, in Å³", "methods_and_checks": ["Plane-wave PAW DFT, from supercells' stresses, with each method on its own lattice. This kind missed its check against measurements. The main methods missed five measured migration volumes, all small, by 93% of their mean size on average. Only one was in a host with a gap, germanium, where r²SCAN has the right sign but over twice the size. No saddle's anisotropy was checked. A migration volume can depend on the supercell's size, mostly in oxides and Ge. In r²SCAN a larger supercell changed 13 of 77 migration volumes by over 10% and 0.5 Å³, with a median of 19% among those. Ten of them were among the 32 in oxides, and two among the five in Ge."], "members": [{"member": "an interstitial Al", "r²SCAN": 1.7, "HSE06": 1.5, "PBEsol": 1.6}, {"member": "an interstitial B", "r²SCAN": 4.4, "HSE06": 4.4, "PBEsol": 4.3}, {"member": "an interstitial Ga", "note": "In its lowest form the added Ga has taken a site of Si, and the atom between the sites is the Si that it ousted.", "r²SCAN": 1.9, "HSE06": 1.7, "PBEsol": 1.7}, {"member": "an interstitial In", "note": "The atom that moves most is Si. In its lowest form the added In has taken a site of Si, and the atom between the sites is the Si that it ousted.", "r²SCAN": 2.5, "HSE06": 2.0, "PBEsol": 2.3}, {"member": "an interstitial La", "note": "In its lowest form the added La has taken a site of Si, and the atom between the sites is the Si that it ousted.", "r²SCAN": 0.7, "HSE06": 0.4, "PBEsol": 0.8}], "agreement": {"margin": 0.7, "all methods": {"on_each_member's_sign": {"agree": 4, "disagree": 0, "too_close_to_tell": 1}, "on_each_pair's_order": {"agree": 7, "disagree": 0, "too_close_to_tell": 3}}, "HSE06 against r²SCAN": {"on_each_member's_sign": {"agree": 4, "disagree": 0, "too_close_to_tell": 1}, "on_each_pair's_order": {"agree": 7, "disagree": 0, "too_close_to_tell": 3}, "mean_difference": -0.24, "mean_absolute_difference_as_percent_of_the_mean_size": 10.7, "mean_absolute_difference_in_changes_between_members_as_percent_of_their_mean_size": 13.4}, "PBEsol against r²SCAN": {"on_each_member's_sign": {"agree": 4, "disagree": 0, "too_close_to_tell": 1}, "on_each_pair's_order": {"agree": 7, "disagree": 0, "too_close_to_tell": 3}, "mean_difference": -0.1, "mean_absolute_difference_as_percent_of_the_mean_size": 6.3, "mean_absolute_difference_in_changes_between_members_as_percent_of_their_mean_size": 8.5}}}]}